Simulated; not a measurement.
{"formula": "Na6NiCl8", "space_group": "Fm-3m", "property": "band gap", "method": {"name": "HSE06, without phonons or spin–orbit coupling", "program": "dft", "known_error": "In our tests on 44 magnetic insulators of 3d metals, HSE06 missed the measured gap, mostly an edge of absorption, by 0.7 eV on average, and was usually too wide."}, "notes": ["Whether the gap is direct is judged in the zone of the magnetic cell, which is twice as large as the crystal's primitive cell and folds its bands.", "Excitations within a partly filled d shell can absorb light far below this gap.", "The remaining notes are on the crystal's structure and ground state.", "r²SCAN+U can choose the wrong magnetic order, or give one to a crystal that really has none."], "structure": {"cell": {"a": 11.102}, "sites": [["Na", "24d", 0, 0.25, 0.25], ["Ni", "4a", 0, 0, 0], ["Cl", "8c", 0.25, 0.25, 0.25], ["Cl", "24e", 0.2215, 0, 0]], "relaxed_in": "r²SCAN+U (U = 2.4 eV on Ni)", "starting_structure": "a calculated one, made by putting other elements into a structure from the Materials Project or the Crystallography Open Database and relaxing it with the learned potential PET-OMat"}, "values": {"band_gap_eV": 4.64, "gap_type": "indirect", "least_direct_gap_eV": 4.7, "sizes_of_the_largest_moments_within_atomic_spheres_μB": {"Ni": 1.71}}, "ground_state": {"method": "r²SCAN+U", "program": "dft", "energy_above_hull_meV_per_atom": 6, "band_gap_eV": 3.59, "magnetic_order": "antiferromagnetic"}, "notes_on_the_results": {"notes": ["The remaining notes are on the crystal's structure and ground state.", "The spins lie 7.9 Å or more apart and hardly couple, so they would be paramagnetic at all but the lowest temperatures."]}, "run_times": {"this_property": ["HSE06 single point with band energies (30 atoms, 8 k-points, bands at 3 k-points, spin-polarised): 45 s on 16 vCPUs (Intel Xeon)."]}}